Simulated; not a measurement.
{"formula": "La4Ti3O12", "space_group": "R-3", "property": "vacancy", "of": {"defect": "La vacancy", "charge": 0}, "method": {"name": "r²SCAN supercell, relaxed in a fixed cell", "program": "dft", "known_error": "In 25 pure metals the vacancy's energy was 0.3 eV from the measured one on average and up to 1.1 eV off, and five vacancies other than O's in compounds with a gap were 0.2 to 1.1 eV too low; no alloy or metallic compound was checked, and of magnetic compounds only two oxides, whose O vacancies were 0.3 and 0.9 eV too high."}, "notes": ["Those differ slightly, which adds to the error of any difference between the runs, and can by itself fail a check.", "Only the neutral defect was calculated, though in a crystal with a gap a charged one may cost less.", "An element's sites are numbered in the order in which the structure lists them.", "The remaining notes are on the crystal's structure and ground state.", "In a wide-gap oxide of Ti, V, Nb, Ta, Mo or W, the gap in r²SCAN is typically 0 to 15% below the measured edge of absorption, by our tests."], "structure": {"cell": {"a": 5.562, "c": 26.213}, "sites": [["La", "6c", 0, 0, 0.134], ["La", "6c", 0, 0, 0.2877], ["Ti", "3a", 0, 0, 0], ["Ti", "6c", 0, 0, 0.4245], ["O", "18f", -0.001, 0.4408, 0.2921], ["O", "18f", 0.0057, 0.5698, 0.8778]], "relaxed_in": "r²SCAN", "starting_structure": "a measured one from the Crystallography Open Database"}, "values": {"formation_energy_with_its_atom_put_in_its_element_eV": null, "element_as": null, "change_of_net_moment_muB": null}, "ground_state": {"method": "r²SCAN", "program": "dft", "energy_above_hull_meV_per_atom": 9, "magnetic_order": "none"}, "notes_on_the_results": {"notes": ["Its energy isn't settled. Of the 28 atoms over 5.1 Å away, it moves 1 by more than the 0.5 Å that is allowed. The largest such move is O's 0.56 Å, so the supercell may be too small for it, or the crystal unstable. In a supercell of 76 atoms that repeats every 10.8 Å, the calculation gave 11.87 eV for the vacancy on La1, against double hcp La (space group P6_3/mmc). The cell's net moment changed by 1.00 μB. A lone vacancy's energy in this crystal may be very different, so nothing here counts as a value. A learned potential (PET-OMat) gave DFT its first guess. Four further starting structures for DFT, on one of the sites, had a new bond between two of the vacancy's anions. Those gave no clearly lower form."]}, "run_times": {"this_property": ["The learned potential PET-OMat, relaxations of a supercell with a vacancy (75 atoms, 2 defect positions): 40 s on 16 vCPUs (AMD EPYC).", "r²SCAN relaxation in a fixed cell, 15 runs (9 k-points): from 25 s (75 atoms, 5 steps) to 2.9 min (75 atoms, spin-polarised, 11 steps) on 16 vCPUs (AMD EPYC), summing to 23 min.", "r²SCAN single point, 16 runs (75 atoms, spin-polarised): from 30 s to 69 s (both of those: 9 k-points) on 16 vCPUs, summing to 14 min.", "r²SCAN single point, 2 runs (19 atoms): 8 s (36 k-points) and 10 s (64 k-points) on 4 vCPUs (AMD EPYC).", "r²SCAN single point, 4 runs (75 atoms, 9 k-points, spin-polarised): 2.3 to 2.6 min each on 16 vCPUs (AMD EPYC), summing to 9.5 min.", "Together these used 12 vCPU-hours.", "Its runs, timed or not, include those on the perfect crystal, but not any shared ones behind its element's energy."]}}